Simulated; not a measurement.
{"formula": "MgVO(AsO4)", "space_group": "P2_12_12_1", "property": "altermagnetism and spin splitting", "method": {"name": "r²SCAN", "program": "dft", "known_error": "Its classing of a given order agreed with a second analysis for all 137 antiferromagnets in our tests, so it is as sure as the calculated order and structure."}, "notes": ["In the calculated order, spins are opposed in half of the V–V pairs at 3.02 Å. The real crystal's pattern can be another.", "The remaining notes are on the crystal's structure and ground state.", "r²SCAN can choose the wrong magnetic order, or give one to a crystal that really has none."], "caution": "Some of these results are doubtful; see the notes after them.", "structure": {"cell": {"a": 6.031, "b": 8.139, "c": 8.254}, "sites": [["Mg", "4a", 0.1242, 0.162, 0.3217], ["V", "4a", 0.2417, 0.7566, 0.4915], ["As", "4a", -0.0014, 0.076, 0.6909], ["O", "4a", -0.0009, 0.1507, 0.1058], ["O", "4a", 0.011, 0.3824, 0.8862], ["O", "4a", 0.0256, 0.2109, 0.5403], ["O", "4a", 0.2381, 0.6257, 0.7112], ["O", "4a", 0.2207, 0.0649, 0.8196]], "relaxed_in": "r²SCAN", "starting_structure": "a calculated one from the Materials Project"}, "values": {"is_altermagnet": false, "largest_spin_moment_within_a_sphere_μB": 1.44, "best_other_order_less_best_altermagnet_meV_per_magnetic_atom": -0.7}, "ground_state": {"method": "r²SCAN", "program": "dft", "energy_above_hull_meV_per_atom": 167, "magnetic_order": "antiferromagnetic"}, "notes_on_the_results": {"notes": ["It isn't an altermagnet, since a translation takes one spin's atoms to the other's, which makes the two spins' bands the same at every k-point. Of the orders that were searched, the best altermagnet lies within 1 meV per V of it, which is too close to rank. That compares the best order of each sort on the structure and k-points of the search's rougher runs, and so leaves out what each gains by relaxing.", "The remaining notes are on the crystal's structure and ground state.", "In its magnetic order, a distortion shifts atoms by up to 0.03 Å, which is averaged out in the structure that is given.", "Without a U, the gap in r²SCAN of a compound with moments on an open d shell can be several times too narrow."]}}